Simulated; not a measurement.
{"formula": "ScFe6Zn6", "space_group": "Immm", "property": "relaxed structure and formation energy", "method": {"name": "r²SCAN", "program": "dft", "known_error": "On magnetic metals in our tests, it missed measured formation enthalpies by 0.08 eV per atom and volumes by 2% on average. Its competing phases and elements may have used any of our builds. Put on one zero, their energies agreed within 0.13 meV per atom in nine of ten, but about one magnetic run in fifty ended in another state."}, "notes": ["A learned potential took the relaxation's first steps, and DFT finished it. No distortion of lower symmetry was looked for, except any that an order of spins or orbitals brings, so the crystal may be unstable against one.", "The hull is built from a list of measured and predicted phases of these elements, in the same method. Most of those were relaxed by a learned potential and then loosely by DFT, which in a few left the potential's cell as it was.", "In our tests the cohesive energies of 22 transition metals missed by 0.4 eV per atom on average, and a compound carries its elements' errors in proportion.", "The states at the Fermi level are averaged over about 0.1 eV.", "A label such as Fe1 counts that element's sites, in the structure's order.", "The formation energy is relative to hcp Sc (ferromagnetic in r²SCAN, unlike the real metal; the moments lower that metal by about 40 meV per Sc atom), ferromagnetic bcc Fe and hcp Zn.", "Our list of phases has no other structure of this formula, so none was compared.", "r²SCAN puts the magnetic metals Cr, Fe and Co too low in energy beside many of their compounds, so one that has been made can seem unstable, most of all where that element is among its competing phases. In our tests, the formation energies of CoSb, Co₂P, Zr₂Co, HfCo₂, FeGe, FeSi and Cr₃Si lay about 0.1 to 0.2 eV per atom above measured ones, but those of Pt's alloys with Cr or Fe (CrPt₃, FePt, FePt₃ and Fe₃Pt) lay about as far below.", "r²SCAN can give a metal moments that are too large, or that the real one lacks, and can choose the wrong order."], "caution": "Some of these results are doubtful; see the notes after them.", "values": {"formation_energy_eV_per_atom": -0.009, "energy_above_hull_meV_per_atom": 128, "cohesive_energy_eV_per_atom": 3.15, "band_gap_eV": 0.0, "states_at_fermi_level_per_eV_per_atom": 0.77, "unenhanced_sommerfeld_coefficient_mJ_per_K2_per_mol_of_atoms": 1.81, "density_g_per_cm3": 7.17, "volume_Å3_per_atom": 13.76, "magnetic_order": "ferrimagnetic", "kind_of_order_is_decided_in_this_method": false, "net_moment_μB_per_formula_unit": 13.41, "dimensions_of_bonding": 3, "is_polar": false, "nearest_neighbours_Å": {"Fe–Fe": 2.43, "Fe–Zn": 2.5, "Zn–Zn": 2.6, "Sc–Zn": 2.91}, "neighbours": {"Sc": "8 Zn (2 at 2.91, 2 at 2.97 and 4 at 3.00 Å) and 12 Fe (4 at 3.09 and 8 at 3.27 Å)", "Fe1": "4 Fe at 2.47 Å, 6 Zn (2 at 2.59, 2 at 2.63 and 2 at 2.73 Å) and 2 Sc at 3.09 Å [distorted icosahedron]", "Fe2": "4 Fe (2 at 2.43 and 2 at 2.47 Å), 6 Zn (2 at 2.50, 2 at 2.57 and 2 at 2.61 Å) and 2 Sc at 3.27 Å [icosahedron]", "Zn1": "7 Zn (1 at 2.60, 2 at 2.72 and 4 at 3.09 Å), 6 Fe (4 at 2.61 and 2 at 2.73 Å) and 1 Sc at 2.97 Å", "Zn2": "6 Fe (4 at 2.50 and 2 at 2.59 Å), 4 Zn (2 at 2.72 and 2 at 2.88 Å) and 2 Sc at 3.00 Å [distorted icosahedron]", "Zn3": "6 Fe (4 at 2.57 and 2 at 2.63 Å), 7 Zn (1 at 2.80, 2 at 2.88 and 4 at 3.09 Å) and 1 Sc at 2.91 Å"}, "lowest_mixture_of_other_formulas": [{"formula": "Fe", "share_of_atoms": 0.462}, {"formula": "Sc3Zn17", "space_group": "Im-3", "share_of_atoms": 0.453, "formation_energy_eV_per_atom": -0.263, "structure_is_from": "the Materials Project"}, {"formula": "Sc2Zn17", "space_group": "R-3m", "share_of_atoms": 0.086, "formation_energy_eV_per_atom": -0.212, "structure_is_by_analogy": true}], "energy_above_that_mixture_meV_per_atom": 128}, "structure": {"cell": {"a": 4.868, "b": 8.531, "c": 8.613}, "sites": [["Sc", "2a", 0, 0, 0], ["Fe", "4j", 0.5, 0, 0.2214], ["Fe", "8k", 0.25, 0.25, 0.25], ["Zn", "4g", 0, 0.3477, 0], ["Zn", "4h", 0, 0.2952, 0.5], ["Zn", "4i", 0, 0, 0.3376]], "relaxed_in": "r²SCAN", "before_relaxation": {"source": "a calculated one from the Alexandria database", "space_group": "Immm", "cell": {"a": 4.895, "b": 8.518, "c": 8.595}, "sites": [["Sc", "2a", 0, 0, 0], ["Fe", "4j", 0.5, 0, 0.227], ["Fe", "8k", 0.25, 0.25, 0.25], ["Zn", "4g", 0, 0.3467, 0], ["Zn", "4h", 0, 0.3028, 0.5], ["Zn", "4i", 0, 0, 0.3356]]}}, "notes_on_the_results": {"notes": ["The magnetic order is undecided, since the lowest states are too close to rank with confidence."]}, "run_times": {"relaxation_and_ground_state": ["The learned potential PET-OMat, first guess at the structure, which DFT may not use (13 atoms): 11 s on 4 vCPUs (AMD EPYC).", "r²SCAN single point (13 atoms, 48 k-points, spin-polarised): 23 s on 4 vCPUs (AMD EPYC).", "r²SCAN single point (13 atoms, 256 k-points, spin-polarised, light settings): 24 s on 16 vCPUs (Intel Xeon).", "r²SCAN relaxation, 4 runs (spin-polarised, 6 steps): from 37 s (13 atoms, 256 k-points) to 11 min (52 atoms, 4×4×4 k-mesh) on 16 vCPUs (Intel Xeon), summing to 13 min.", "r²SCAN single point (13 atoms, 256 k-points, light settings): 15 s on 4 vCPUs (Intel Xeon).", "r²SCAN single point, 22 runs (spin-polarised): from 10 s (13 atoms, 256 k-points, light settings) to 2.0 min (52 atoms, 4×4×4 k-mesh, light settings) on 16 vCPUs (Intel Xeon), summing to 14 min.", "r²SCAN single point with band energies (13 atoms, 500 k-points, bands at 228 k-points, spin-polarised): 48 s on 16 vCPUs (Intel Xeon).", "Together these used 7.5 vCPU-hours."]}}